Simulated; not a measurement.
{"material": "amorphous Ta₄₄Ge₄₀Hf₁₆ oxide", "family": "optical oxide films and glasses", "design": {"base": "Ta", "second": "Ge", "second_percent": 40, "third": "Hf", "third_percent": 16, "fourth": null, "fourth_percent": 0}, "nominal_atomic_percent": {"Ge": 12.42, "Hf": 4.97, "O": 68.94, "Ta": 13.66}, "method": "One cell of this glass, which learned potentials quenched from the melt and DFT then relaxed. One cell's values scatter about the glass's. Springs kept the hot anions from pairing. So fast a quench leaves more disorder than a real glass has, and the composition may really crystallise or unmix. VASP then calculated the cells in r²SCAN+rVV10 at one k-point, without spin. A cell counts as relaxed if no force is over 0.15 eV/Å. A learned potential proposes how the ions follow a strain or a field, and directions in which it slides are pinned. That can leave one cell's modulus a fifth too high. The moduli are Voigt's averages, an upper bound. Neighbours are counted within 1.32 times the cation's usual distance to its three nearest anions, and their means are over the cations. The mean bond length averages each kind of bond's median. The formation energy is from the elements' crystals and molecules, whose runs had their own cutoff and k-meshes, with no correction. The electrons' responses are plain r²SCAN's. The spectrum is of independent electrons on a finer mesh, with the empty bands raised by HSE06's shift. Tauc's line is fitted where α is 30,000 to 200,000 per cm, and no gap is given where it ends well below the cells' lowest transitions. The index is at 633 nm, from ε∞ in a finite field, with that spectrum's dispersion.", "check_against_measurements": {"summary": "Against measurements on dense films and bulk glasses of oxides and oxynitrides, this method's mean error, and its root-mean-square error in a change, were: density 1% low and 5% (45 cases); Young's modulus 18% low and 21% (29 cases); index 1% high and 3% (34 cases); dielectric constant κ 3% low and 37% (76 cases); Tauc gap 13% low and 23% (31 cases, and 1 with no value). Over amorphous materials of all sorts, they were 1% high and 2% for 50 bond lengths, and 1% high and 13% for 53 coordination numbers. No formation energy or thermal conductivity was compared.", "properties": {"density": {"bar": "met", "least_change_taken_as_resolved": "12%"}, "Young's modulus": {"bar": "missed, with an error in a change of 21% (23% among films), against a bar of 11% and 64% for predicting no change", "least_change_taken_as_resolved": "26%"}, "refractive index": {"bar": "missed, with an error in a change of 4.1% among films, against a bar of 3.5% and 19% for predicting no change", "least_change_taken_as_resolved": "7%"}, "dielectric constant κ": {"bar": "missed, with an error in a change of 37% (45% among films), against a bar of 15% and 90% for predicting no change", "least_change_taken_as_resolved": "57%"}, "Tauc gap": {"bar": "missed, with an error in a change of 23%, against a bar of 9% and 39% for predicting no change", "least_change_taken_as_resolved": "26%"}, "mean bond length": {"bar": "missed, with an error in a change of 2.7% among films, against a bar of 2% and 22% for predicting no change", "least_change_taken_as_resolved": "4%"}, "mean coordination number": {"bar": "missed, with an error in a change of 13% (15% among films), against a bar of 10% and 69% for predicting no change", "least_change_taken_as_resolved": "17%"}}}, "atoms_in_the_cell": {"Ge": 13, "Hf": 5, "O": 71, "Ta": 14}, "density_g_per_cm3": 6.008, "youngs_modulus_gpa": 64.09, "mean_coordination": 4.844, "mean_bond_length_angstrom": 1.889, "formation_energy_ev_per_atom": -2.605, "static_dielectric_constant": 10.603, "refractive_index": 1.871, "tauc_gap_ev": 5.268, "bulk_modulus_gpa": 50.955, "shear_modulus_gpa": 24.834, "electronic_dielectric_constant": 3.395, "hse06_gap_between_levels_at_gamma_ev": 5.224, "failures": [], "structure_from_the_learned_potential": {"cubic_cell_side_angstrom": 11.511, "positions_angstrom": {"Ge": [[9.798, 3.555, 1.432], [1.117, 5.041, 5.691], [8.417, 2.023, 10.446], [6.026, 1.485, 5.33], [9.517, 8.822, 7.912], [10.176, 5.603, 10.724], [3.709, 7.229, 10.371], [2.89, 9.853, 2.835], [1.728, 1.114, 9.718], [5.413, 2.472, 11.142], [11.488, 0.448, 5.752], [5.864, 10.601, 3.612], [5.556, 5.431, 0.419]], "Hf": [[1.402, 4.181, 2.866], [8.565, 1.972, 6.97], [10.665, 10.971, 10.889], [0.754, 8.115, 9.591], [8.632, 4.185, 4.571]], "O": [[4.246, 3.829, 7.122], [6.073, 5.538, 10.253], [7.032, 5.399, 4.557], [4.916, 3.815, 0.649], [0.056, 4.641, 10.202], [1.794, 2.475, 10.817], [0.558, 9.598, 10.758], [5.318, 7.951, 3.964], [9.266, 10.508, 3.425], [4.448, 1.07, 11.417], [0.768, 6.507, 6.509], [3.983, 8.943, 10.194], [9.465, 3.526, 6.22], [8.905, 9.999, 0.431], [2.777, 8.463, 5.56], [2.705, 8.13, 2.978], [11.378, 3.021, 2.014], [2.676, 11.217, 10.05], [7.205, 2.778, 5.472], [4.305, 6.678, 6.034], [6.178, 0.824, 3.73], [11.073, 0.992, 4.121], [7.31, 8.119, 10.144], [8.745, 3.328, 2.774], [9.627, 5.839, 4.027], [7.074, 2.178, 0.031], [2.239, 8.351, 7.985], [10.115, 0.765, 6.744], [1.495, 10.878, 2.953], [6.191, 8.107, 7.599], [2.41, 5.368, 4.424], [8.554, 9.57, 6.716], [6.572, 9.936, 5.049], [1.48, 1.337, 6.006], [1.715, 3.9, 6.845], [10.138, 8.216, 1.934], [2.035, 2.217, 2.882], [3.433, 10.12, 1.179], [6.811, 5.905, 1.506], [11.252, 8.588, 7.778], [8.791, 0.329, 10.346], [2.189, 4.615, 1.024], [6.996, 10.593, 8.714], [9.694, 2.754, 11.388], [9.515, 9.647, 9.444], [10.714, 7.182, 10.324], [4.126, 10.554, 3.808], [7.922, 7.824, 3.236], [2.756, 1.717, 8.407], [6.856, 0.567, 6.62], [0.553, 6.009, 2.436], [4.279, 6.699, 8.754], [0.088, 0.645, 9.534], [4.618, 5.768, 3.078], [11.323, 0.431, 0.991], [8.867, 7.195, 7.938], [8.319, 2.566, 8.817], [8.662, 5.397, 9.887], [5.442, 2.957, 9.447], [4.334, 6.698, 0.394], [4.319, 1.684, 5.681], [0.074, 8.056, 4.551], [0.186, 4.157, 4.531], [4.629, 9.902, 7.003], [6.046, 10.483, 11.174], [9.871, 5.253, 0.918], [2.007, 6.749, 10.447], [0.55, 10.314, 5.925], [3.346, 4.578, 9.741], [6.661, 9.986, 2.22], [6.555, 5.335, 7.818]], "Ta": [[4.1, 8.105, 7.255], [2.872, 2.395, 6.713], [4.14, 10.673, 11.117], [10.764, 7.027, 3.191], [6.626, 9.936, 6.923], [0.993, 8.476, 6.179], [4.963, 4.591, 8.614], [6.507, 6.6, 3.284], [0.624, 1.02, 2.594], [7.45, 6.55, 8.979], [1.831, 4.359, 10.786], [7.66, 9.99, 10.36], [3.682, 6.953, 4.177], [8.554, 9.42, 2.285]]}}, "structure_relaxed_by_dft": {"cubic_cell_side_angstrom": 11.502, "positions_angstrom": {"Ge": [[9.791, 3.562, 1.439], [1.093, 5.021, 5.691], [8.399, 2.044, 10.437], [6.025, 1.482, 5.3], [9.507, 8.81, 7.91], [10.162, 5.611, 10.727], [3.713, 7.222, 10.362], [2.874, 9.838, 2.827], [1.723, 1.132, 9.719], [5.388, 2.47, 11.138], [11.465, 0.435, 5.741], [5.863, 10.578, 3.591], [5.553, 5.427, 0.436]], "Hf": [[1.429, 4.178, 2.865], [8.558, 1.968, 6.959], [10.653, 10.982, 10.878], [0.754, 8.116, 9.589], [8.638, 4.18, 4.585]], "O": [[4.227, 3.831, 7.101], [6.063, 5.523, 10.252], [7.046, 5.408, 4.586], [4.903, 3.812, 0.666], [0.052, 4.653, 10.206], [1.796, 2.49, 10.824], [0.553, 9.604, 10.75], [5.313, 7.954, 3.949], [9.274, 10.513, 3.44], [4.413, 1.071, 11.419], [0.766, 6.494, 6.519], [3.989, 8.937, 10.135], [9.476, 3.52, 6.233], [8.905, 10.008, 0.433], [2.784, 8.455, 5.561], [2.677, 8.114, 2.99], [11.384, 3.03, 2.012], [2.648, 11.203, 10.046], [7.221, 2.764, 5.446], [4.314, 6.678, 6.04], [6.176, 0.815, 3.701], [11.063, 0.997, 4.112], [7.302, 8.125, 10.148], [8.74, 3.327, 2.782], [9.635, 5.834, 4.041], [7.056, 2.185, 0.034], [2.234, 8.329, 7.982], [10.086, 0.731, 6.734], [1.494, 10.885, 2.938], [6.188, 8.104, 7.606], [2.409, 5.356, 4.435], [8.548, 9.552, 6.699], [6.569, 9.927, 5.038], [1.471, 1.307, 6.009], [1.699, 3.877, 6.841], [10.148, 8.22, 1.91], [2.061, 2.223, 2.885], [3.433, 10.068, 1.17], [6.825, 5.9, 1.511], [11.245, 8.574, 7.78], [8.776, 0.346, 10.346], [2.215, 4.627, 1.033], [6.998, 10.593, 8.704], [9.679, 2.787, 11.371], [9.502, 9.657, 9.432], [10.698, 7.193, 10.315], [4.122, 10.534, 3.793], [7.945, 7.808, 3.237], [2.762, 1.725, 8.411], [6.848, 0.564, 6.607], [0.572, 6.007, 2.434], [4.283, 6.678, 8.748], [0.075, 0.669, 9.524], [4.632, 5.749, 3.09], [11.321, 0.447, 0.975], [8.869, 7.18, 7.955], [8.294, 2.572, 8.801], [8.639, 5.391, 9.906], [5.424, 2.941, 9.433], [4.35, 6.718, 0.4], [4.324, 1.677, 5.668], [0.085, 8.033, 4.539], [0.175, 4.131, 4.513], [4.628, 9.909, 6.994], [6.034, 10.496, 11.166], [9.877, 5.275, 0.944], [2.006, 6.742, 10.444], [0.535, 10.291, 5.916], [3.354, 4.578, 9.739], [6.665, 9.948, 2.202], [6.551, 5.336, 7.809]], "Ta": [[4.104, 8.107, 7.266], [2.867, 2.377, 6.701], [4.126, 10.661, 11.099], [10.758, 7.014, 3.175], [6.624, 9.946, 6.916], [0.992, 8.457, 6.176], [4.961, 4.585, 8.593], [6.512, 6.59, 3.295], [0.625, 1.048, 2.582], [7.43, 6.554, 8.988], [1.834, 4.384, 10.788], [7.659, 10.003, 10.361], [3.681, 6.946, 4.187], [8.576, 9.416, 2.29]]}}, "run_times": ["melt and quench on the learned potential PET-MAD-S 1.6 (with VASP's single points, to correct its pressure), 6 runs (100 to 103 atoms): 14,549 to 19,419 s each on 4 vCPUs (AMD EPYC).", "r²SCAN+rVV10 relaxation in VASP, 6 runs (100 to 103 atoms): 1,443 to 5,168 s each on 16 vCPUs (AMD EPYC, Intel Xeon).", "r²SCAN response to a field in VASP, 4 runs (100 to 103 atoms): 1,301 to 4,278 s each on 16 vCPUs (AMD EPYC, Intel Xeon).", "r²SCAN+rVV10 force constants in VASP, 4 runs (100 to 103 atoms): 1,048 to 1,950 s each on 16 vCPUs (AMD EPYC).", "r²SCAN+rVV10 elastic constants in VASP, 6 runs (100 to 103 atoms): 1,784 to 2,863 s each on 16 vCPUs (AMD EPYC, Intel Xeon).", "HSE06 levels in VASP, 4 runs (100 to 103 atoms): 342 to 561 s each on 16 vCPUs (AMD EPYC).", "r²SCAN optical spectrum in VASP, 4 runs (100 to 103 atoms): 677 to 1,023 s each on 16 vCPUs (AMD EPYC, Intel Xeon).", "r²SCAN response to a field in VASP (again, by damped steps, as the Born charges had missed their sum rule) (103 atoms): 5,026 s on 16 vCPUs (AMD EPYC)."]}